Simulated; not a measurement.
{"material": "amorphous Nb₀.₇Hf₀.₃O₂.₃₅ on GaN", "family": "amorphous insulators on GaN and silicon carbide", "design": {"channel": "GaN", "host": "Nb", "guest": "Hf", "share": 0.3, "nitrogen": 0}, "what": "one periodic stack of amorphous Nb₀.₇Hf₀.₃O₂.₃₅ and GaN(0001), with two interfaces", "formula": "Ga120Hf9Nb22H18N120O82", "method": "Quenched from the melt with the learned potential PET-MAD, and partly relaxed in r²SCAN with the channel's inner planes held. The barriers use this stack's line-up, HSE06 edges for the channel, and dielectric-dependent PBE0 edges for the vibrating glass. The channel is two mirrored halves, whose backs are capped with hydrogen and face each other across a gap.", "check_against_measurements": {"summary": "Barriers for holes were compared with 18 photoemission values from three groups, mostly of simple oxides on GaN. A change of insulator within one group's values was 0.63 eV off, against 1.03 eV for predicting no change, but among the metal oxides alone it was hardly better than predicting no change. Barriers for electrons failed the same check (1.6 eV off, no better than no change), and oxynitrides, the interface's own dipole and the other properties are unchecked.", "properties": {"barrier for holes": {"bar": "missed, with an error in a change of 0.63 eV, where 0.5 was allowed and predicting no change gives 1.03", "least_change_taken_as_resolved": "0.65 eV"}}, "failed": {"barrier for electrons": "an error in a change of 1.63 eV, against a bar of 0.50 and 1.60 for predicting no change"}}, "known_limit": "Against 12 measured cases on GaN and SiC, ten of this method's conduction edges were within about 0.8 eV, as often high as low. MgO's was about 3 eV too low, and that of an oxide of Al and Ti 1.5 eV too high. So a change in the barrier for electrons between insulators was no better than predicting none.", "caveats": ["By our own rule, a cell is partly crystallised if its cations' strongest Bragg peak is over half a perfect crystal's. Glassy ones have 0.15 to 0.4 of it, and some lie between.", "The hybrid's gaps of these glasses can miss those of real films by about 2 eV either way. Silica's is 9.9 eV against a measured 8.9 (Afanas'ev and Stesmans, 2000), and MgO's barriers on GaN are 2.3 eV for holes and 0.1 for electrons, against a measured 1.2 and 2.8 (Supardan and colleagues, 2019)."], "quench_ps": 13.8, "partly_crystallised": false, "strongest_bragg_peak_of_the_cations": 0.248, "barriers_ev": {"electrons": 0.694, "holes": 1.691}, "r2scan_gap_at_one_k_point_ev": 2.372, "largest_force_left_ev_angstrom": 0.77, "structure_from_learned_potential": {"lattice_angstrom": [[9.567, 5.524, 0.0], [-9.567, 5.524, 0.0], [0.0, 0.0, 48.704]], "sites_fractional": [["Ga", 0.0037, 0.5047, 0.5758], ["Ga", 0.1708, 0.8388, 0.5774], ["Ga", 0.0024, 0.004, 0.5775], ["Ga", 0.1717, 0.3359, 0.5774], ["Ga", 0.3382, 0.6723, 0.5771], ["Ga", 0.3369, 0.1685, 0.5736], ["Ga", 0.504, 0.5024, 0.5771], ["Ga", 0.6678, 0.8394, 0.5758], ["Ga", 0.5043, 0.0041, 0.5743], ["Ga", 0.6707, 0.3353, 0.574], ["Ga", 0.8304, 0.6687, 0.5763], ["Ga", 0.8397, 0.1701, 0.5757], ["N", 0.1706, 0.6721, 0.564], ["N", 0.3355, 0.0013, 0.5619], ["N", 0.168, 0.1685, 0.563], ["N", 0.3363, 0.5029, 0.5642], ["N", 0.5014, 0.8367, 0.562], ["N", 0.5045, 0.3372, 0.5622], ["N", 0.6652, 0.6706, 0.563], ["N", 0.8374, 0.0024, 0.563], ["N", 0.6729, 0.1685, 0.5622], ["N", 0.8371, 0.5064, 0.5626], ["N", 0.001, 0.8359, 0.5649], ["N", 0.0072, 0.339, 0.5631], ["Ga", 0.1677, 0.6678, 0.5234], ["Ga", 0.3333, 0.9996, 0.5223], ["Ga", 0.1661, 0.1669, 0.5229], ["Ga", 0.3336, 0.5003, 0.5236], ["Ga", 0.5, 0.8333, 0.5225], ["Ga", 0.5007, 0.3344, 0.5224], ["Ga", 0.666, 0.667, 0.5229], ["Ga", 0.8339, 0.0001, 0.5229], ["Ga", 0.6676, 0.1665, 0.5224], ["Ga", 0.8343, 0.5014, 0.5226], ["Ga", 0.0004, 0.834, 0.5237], ["Ga", 0.0014, 0.3342, 0.523], ["N", 0.0, 0.5, 0.5096], ["N", 0.1667, 0.8333, 0.5096], ["N", 0.0, 0.0, 0.5096], ["N", 0.1667, 0.3333, 0.5096], ["N", 0.3333, 0.6667, 0.5096], ["N", 0.3333, 0.1667, 0.5096], ["N", 0.5, 0.5, 0.5096], ["N", 0.6667, 0.8333, 0.5096], ["N", 0.5, 0.0, 0.5096], ["N", 0.6667, 0.3333, 0.5096], ["N", 0.8333, 0.6667, 0.5096], ["N", 0.8333, 0.1667, 0.5096], ["Ga", 0.0, 0.5, 0.4694], ["Ga", 0.1667, 0.8333, 0.4694], ["Ga", 0.0, 0.0, 0.4694], ["Ga", 0.1667, 0.3333, 0.4694], ["Ga", 0.3333, 0.6667, 0.4694], ["Ga", 0.3333, 0.1667, 0.4694], ["Ga", 0.5, 0.5, 0.4694], ["Ga", 0.6667, 0.8333, 0.4694], ["Ga", 0.5, 0.0, 0.4694], ["Ga", 0.6667, 0.3333, 0.4694], ["Ga", 0.8333, 0.6667, 0.4694], ["Ga", 0.8333, 0.1667, 0.4694], ["N", 0.1667, 0.6667, 0.4563], ["N", 0.3333, 1.0, 0.4563], ["N", 0.1667, 0.1667, 0.4563], ["N", 0.3333, 0.5, 0.4563], ["N", 0.5, 0.8333, 0.4563], ["N", 0.5, 0.3333, 0.4563], ["N", 0.6667, 0.6667, 0.4563], ["N", 0.8333, 1.0, 0.4563], ["N", 0.6667, 0.1667, 0.4563], ["N", 0.8333, 0.5, 0.4563], ["N", 0.0, 0.8333, 0.4563], ["N", 1.0, 0.3333, 0.4563], ["Ga", 0.1667, 0.6667, 0.4161], ["Ga", 0.3333, 1.0, 0.4161], ["Ga", 0.1667, 0.1667, 0.4161], ["Ga", 0.3333, 0.5, 0.4161], ["Ga", 0.5, 0.8333, 0.4161], ["Ga", 0.5, 0.3333, 0.4161], ["Ga", 0.6667, 0.6667, 0.4161], ["Ga", 0.8333, 1.0, 0.4161], ["Ga", 0.6667, 0.1667, 0.4161], ["Ga", 0.8333, 0.5, 0.4161], ["Ga", 0.0, 0.8333, 0.4161], ["Ga", 1.0, 0.3333, 0.4161], ["N", 0.0, 0.5, 0.403], ["N", 0.1667, 0.8333, 0.403], ["N", 0.0, 0.0, 0.403], ["N", 0.1667, 0.3333, 0.403], ["N", 0.3333, 0.6667, 0.403], ["N", 0.3333, 0.1667, 0.403], ["N", 0.5, 0.5, 0.403], ["N", 0.6667, 0.8333, 0.403], ["N", 0.5, 0.0, 0.403], ["N", 0.6667, 0.3333, 0.403], ["N", 0.8333, 0.6667, 0.403], ["N", 0.8333, 0.1667, 0.403], ["Ga", 0.0, 0.5, 0.3628], ["Ga", 0.1667, 0.8333, 0.3628], ["Ga", 0.0, 0.0, 0.3628], ["Ga", 0.1667, 0.3333, 0.3628], ["Ga", 0.3333, 0.6667, 0.3628], ["Ga", 0.3333, 0.1667, 0.3628], ["Ga", 0.5, 0.5, 0.3628], ["Ga", 0.6667, 0.8333, 0.3628], ["Ga", 0.5, 0.0, 0.3628], ["Ga", 0.6667, 0.3333, 0.3628], ["Ga", 0.8333, 0.6667, 0.3628], ["Ga", 0.8333, 0.1667, 0.3628], ["N", 0.1667, 0.6667, 0.3496], ["N", 0.3333, 1.0, 0.3496], ["N", 0.1667, 0.1667, 0.3496], ["N", 0.3333, 0.5, 0.3496], ["N", 0.5, 0.8333, 0.3496], ["N", 0.5, 0.3333, 0.3496], ["N", 0.6667, 0.6667, 0.3496], ["N", 0.8333, 1.0, 0.3496], ["N", 0.6667, 0.1667, 0.3496], ["N", 0.8333, 0.5, 0.3496], ["N", 0.0, 0.8333, 0.3496], ["N", 1.0, 0.3333, 0.3496], ["H", 0.3333, 1.0, 0.3287], ["H", 0.1667, 0.1667, 0.3287], ["H", 0.3333, 0.5, 0.3287], ["H", 0.5, 0.8333, 0.3287], ["H", 0.6667, 0.6667, 0.3287], ["H", 0.6667, 0.1667, 0.3287], ["H", 0.8333, 0.5, 0.3287], ["H", 0.0, 0.8333, 0.3287], ["H", 1.0, 0.3333, 0.3287], ["Ga", 0.0035, 0.5047, 0.0002], ["Ga", 0.1685, 0.8341, 0.9996], ["Ga", 0.0043, 0.002, 0.9997], ["Ga", 0.1682, 0.3361, 0.0008], ["Ga", 0.3387, 0.669, 0.0005], ["Ga", 0.3334, 0.1662, 0.0011], ["Ga", 0.5033, 0.5023, 0.9993], ["Ga", 0.6697, 0.836, 0.9996], ["Ga", 0.5017, 0.9992, 0.0025], ["Ga", 0.6642, 0.3338, 0.0], ["Ga", 0.8343, 0.6673, 0.9999], ["Ga", 0.8353, 0.1669, 0.0002], ["N", 0.1715, 0.6701, 0.0134], ["N", 0.334, 0.9987, 0.0139], ["N", 0.1686, 0.1695, 0.0135], ["N", 0.3357, 0.5005, 0.0134], ["N", 0.5037, 0.8345, 0.0139], ["N", 0.4991, 0.3344, 0.0134], ["N", 0.6707, 0.6704, 0.013], ["N", 0.8369, 0.0005, 0.0131], ["N", 0.6694, 0.169, 0.0132], ["N", 0.8327, 0.4989, 0.0126], ["N", 0.0013, 0.8344, 0.013], ["N", 0.9997, 0.3358, 0.0131], ["Ga", 0.1677, 0.6675, 0.0532], ["Ga", 0.3329, 0.9993, 0.0536], ["Ga", 0.1668, 0.167, 0.0534], ["Ga", 0.334, 0.4999, 0.0532], ["Ga", 0.5006, 0.833, 0.0537], ["Ga", 0.4999, 0.3339, 0.0532], ["Ga", 0.6673, 0.6673, 0.053], ["Ga", 0.8338, 0.9997, 0.0531], ["Ga", 0.6677, 0.1676, 0.0534], ["Ga", 0.8332, 0.4998, 0.053], ["Ga", 0.0002, 0.8336, 0.053], ["Ga", 0.9999, 0.3337, 0.0532], ["N", 0.0, 0.5, 0.0665], ["N", 0.1667, 0.8333, 0.0665], ["N", 0.0, 0.0, 0.0665], ["N", 0.1667, 0.3333, 0.0665], ["N", 0.3333, 0.6667, 0.0665], ["N", 0.3333, 0.1667, 0.0665], ["N", 0.5, 0.5, 0.0665], ["N", 0.6667, 0.8333, 0.0665], ["N", 0.5, 0.0, 0.0665], ["N", 0.6667, 0.3333, 0.0665], ["N", 0.8333, 0.6667, 0.0665], ["N", 0.8333, 0.1667, 0.0665], ["Ga", 0.0, 0.5, 0.1066], ["Ga", 0.1667, 0.8333, 0.1066], ["Ga", 0.0, 0.0, 0.1066], ["Ga", 0.1667, 0.3333, 0.1066], ["Ga", 0.3333, 0.6667, 0.1066], ["Ga", 0.3333, 0.1667, 0.1066], ["Ga", 0.5, 0.5, 0.1066], ["Ga", 0.6667, 0.8333, 0.1066], ["Ga", 0.5, 0.0, 0.1066], ["Ga", 0.6667, 0.3333, 0.1066], ["Ga", 0.8333, 0.6667, 0.1066], ["Ga", 0.8333, 0.1667, 0.1066], ["N", 0.1667, 0.6667, 0.1198], ["N", 0.3333, 1.0, 0.1198], ["N", 0.1667, 0.1667, 0.1198], ["N", 0.3333, 0.5, 0.1198], ["N", 0.5, 0.8333, 0.1198], ["N", 0.5, 0.3333, 0.1198], ["N", 0.6667, 0.6667, 0.1198], ["N", 0.8333, 1.0, 0.1198], ["N", 0.6667, 0.1667, 0.1198], ["N", 0.8333, 0.5, 0.1198], ["N", 0.0, 0.8333, 0.1198], ["N", 1.0, 0.3333, 0.1198], ["Ga", 0.1667, 0.6667, 0.16], ["Ga", 0.3333, 1.0, 0.16], ["Ga", 0.1667, 0.1667, 0.16], ["Ga", 0.3333, 0.5, 0.16], ["Ga", 0.5, 0.8333, 0.16], ["Ga", 0.5, 0.3333, 0.16], ["Ga", 0.6667, 0.6667, 0.16], ["Ga", 0.8333, 1.0, 0.16], ["Ga", 0.6667, 0.1667, 0.16], ["Ga", 0.8333, 0.5, 0.16], ["Ga", 0.0, 0.8333, 0.16], ["Ga", 1.0, 0.3333, 0.16], ["N", 0.0, 0.5, 0.1731], ["N", 0.1667, 0.8333, 0.1731], ["N", 0.0, 0.0, 0.1731], ["N", 0.1667, 0.3333, 0.1731], ["N", 0.3333, 0.6667, 0.1731], ["N", 0.3333, 0.1667, 0.1731], ["N", 0.5, 0.5, 0.1731], ["N", 0.6667, 0.8333, 0.1731], ["N", 0.5, 0.0, 0.1731], ["N", 0.6667, 0.3333, 0.1731], ["N", 0.8333, 0.6667, 0.1731], ["N", 0.8333, 0.1667, 0.1731], ["Ga", 0.0, 0.5, 0.2133], ["Ga", 0.1667, 0.8333, 0.2133], ["Ga", 0.0, 0.0, 0.2133], ["Ga", 0.1667, 0.3333, 0.2133], ["Ga", 0.3333, 0.6667, 0.2133], ["Ga", 0.3333, 0.1667, 0.2133], ["Ga", 0.5, 0.5, 0.2133], ["Ga", 0.6667, 0.8333, 0.2133], ["Ga", 0.5, 0.0, 0.2133], ["Ga", 0.6667, 0.3333, 0.2133], ["Ga", 0.8333, 0.6667, 0.2133], ["Ga", 0.8333, 0.1667, 0.2133], ["N", 0.1667, 0.6667, 0.2264], ["N", 0.3333, 1.0, 0.2264], ["N", 0.1667, 0.1667, 0.2264], ["N", 0.3333, 0.5, 0.2264], ["N", 0.5, 0.8333, 0.2264], ["N", 0.5, 0.3333, 0.2264], ["N", 0.6667, 0.6667, 0.2264], ["N", 0.8333, 1.0, 0.2264], ["N", 0.6667, 0.1667, 0.2264], ["N", 0.8333, 0.5, 0.2264], ["N", 0.0, 0.8333, 0.2264], ["N", 1.0, 0.3333, 0.2264], ["H", 0.3333, 1.0, 0.2474], ["H", 0.1667, 0.1667, 0.2474], ["H", 0.3333, 0.5, 0.2474], ["H", 0.5, 0.8333, 0.2474], ["H", 0.6667, 0.6667, 0.2474], ["H", 0.6667, 0.1667, 0.2474], ["H", 0.8333, 0.5, 0.2474], ["H", 0.0, 0.8333, 0.2474], ["H", 1.0, 0.3333, 0.2474], ["O", 0.6426, 0.1405, 0.92], ["O", 0.7207, 0.9832, 0.8649], ["O", 0.5302, 0.4174, 0.664], ["O", 0.1268, 0.62, 0.914], ["O", 0.0221, 0.6775, 0.7437], ["O", 0.4299, 0.7007, 0.8614], ["O", 0.6201, 0.3069, 0.9626], ["Nb", 0.3548, 0.9931, 0.635], ["O", 0.9119, 0.0463, 0.7753], ["O", 0.0475, 0.5784, 0.8605], ["O", 0.5298, 0.53, 0.9629], ["O", 0.8394, 0.1986, 0.7114], ["Nb", 0.7615, 0.1296, 0.6782], ["O", 0.1416, 0.134, 0.9164], ["O", 0.187, 0.3182, 0.6163], ["O", 0.7267, 0.4264, 0.7104], ["O", 0.992, 0.5022, 0.6137], ["O", 0.1949, 0.8775, 0.615], ["O", 0.5436, 0.6676, 0.6531], ["Nb", 0.9113, 0.143, 0.7442], ["O", 0.5508, 0.8492, 0.9135], ["Nb", 0.8301, 0.1451, 0.8446], ["Nb", 0.4638, 0.6504, 0.8234], ["O", 0.5011, 0.0146, 0.6125], ["O", 0.8091, 0.9629, 0.7224], ["Nb", 0.4461, 0.3218, 0.8068], ["Hf", 0.317, 0.4382, 0.756], ["O", 0.5198, 0.8196, 0.8046], ["O", 0.6776, 0.2287, 0.6602], ["Hf", 0.7478, 0.3046, 0.7883], ["Nb", 0.0101, 0.1777, 0.6368], ["O", 0.7293, 0.1498, 0.8159], ["O", 0.5109, 0.9103, 0.7443], ["O", 0.6427, 0.6855, 0.902], ["Nb", 0.506, 0.1467, 0.9429], ["O", 0.8365, 0.1419, 0.9625], ["Nb", 0.6802, 0.6008, 0.6445], ["O", 0.9062, 0.0571, 0.6691], ["Hf", 0.5232, 0.6577, 0.9368], ["O", 0.1927, 0.2419, 0.6648], ["O", 0.9862, 0.1387, 0.8322], ["O", 0.3489, 0.5349, 0.9174], ["Nb", 0.4728, 0.063, 0.7356], ["O", 0.0308, 0.3521, 0.9157], ["Nb", 0.9749, 0.4622, 0.8925], ["O", 0.0374, 0.0317, 0.9621], ["Nb", 0.6812, 0.9995, 0.9348], ["O", 0.3508, 0.0638, 0.9169], ["O", 0.8675, 0.2645, 0.7626], ["Nb", 0.4177, 0.7613, 0.7691], ["O", 0.5154, 0.0079, 0.9637], ["O", 0.1727, 0.3039, 0.7819], ["O", 0.4061, 0.1867, 0.7151], ["Hf", 0.0872, 0.1211, 0.7989], ["O", 0.6594, 0.8715, 0.6128], ["O", 0.2541, 0.5854, 0.8189], ["O", 0.5722, 0.1759, 0.7639], ["O", 0.8745, 0.296, 0.8692], ["Nb", 0.6102, 0.7845, 0.875], ["Hf", 0.0107, 0.1764, 0.9378], ["O", 0.1494, 0.8355, 0.9616], ["O", 0.8811, 0.1958, 0.6129], ["Nb", 0.8409, 0.3895, 0.636], ["O", 0.3553, 0.6618, 0.9631], ["O", 0.4428, 0.4653, 0.8269], ["O", 0.6981, 0.3315, 0.6109], ["O", 0.9281, 0.2944, 0.6585], ["Nb", 0.0826, 0.5782, 0.8224], ["O", 0.0906, 0.2108, 0.73], ["O", 0.4573, 0.6053, 0.7811], ["O", 0.0362, 0.5455, 0.9629], ["Nb", 0.8799, 0.8911, 0.6968], ["O", 0.3706, 0.6986, 0.6141], ["O", 0.0031, 0.0366, 0.6157], ["O", 0.3306, 0.1295, 0.9639], ["O", 0.6373, 0.9454, 0.6685], ["O", 0.0458, 0.835, 0.9172], ["Hf", 0.5651, 0.2793, 0.6861], ["O", 0.4418, 0.3608, 0.7706], ["O", 0.9354, 0.4144, 0.8109], ["O", 0.6069, 0.3161, 0.8145], ["Hf", 0.2305, 0.2024, 0.7035], ["O", 0.8394, 0.0367, 0.9161], ["Hf", 0.3599, 0.3091, 0.6371], ["O", 0.7674, 0.485, 0.7685], ["O", 0.2777, 0.1632, 0.8154], ["O", 0.6557, 0.8458, 0.9615], ["O", 0.0926, 0.9509, 0.7811], ["O", 0.2971, 0.8167, 0.7841], ["Nb", 0.9948, 0.671, 0.9389], ["O", 0.3812, 0.1473, 0.661], ["O", 0.0559, 0.7068, 0.8034], ["O", 0.0682, 0.9813, 0.7012], ["Nb", 0.1402, 0.8253, 0.7687], ["O", 0.3477, 0.1671, 0.6113], ["O", 0.2754, 0.9454, 0.7421], ["Nb", 0.1761, 0.008, 0.9346], ["O", 0.648, 0.7252, 0.8415], ["O", 0.3429, 0.3915, 0.7183], ["Hf", 0.1974, 0.5202, 0.9393], ["O", 0.8593, 0.6605, 0.9621], ["O", 0.2885, 0.6064, 0.7486], ["Nb", 0.5174, 0.8081, 0.6387], ["O", 0.5065, 0.4794, 0.615], ["O", 0.3773, 0.8693, 0.6563], ["O", 0.8636, 0.5103, 0.912], ["O", 0.8, 0.7536, 0.6681], ["O", 0.8124, 0.7226, 0.7233], ["O", 0.7989, 0.5117, 0.6549], ["Nb", 0.8263, 0.5707, 0.7351], ["O", 0.7852, 0.6669, 0.6133], ["O", 0.5807, 0.1092, 0.7035], ["O", 0.1469, 0.3418, 0.9629]]}, "structure_after_r2scan": {"lattice_angstrom": [[9.567, 5.524, 0.0], [-9.567, 5.524, 0.0], [0.0, 0.0, 48.704]], "sites_fractional": [["Ga", 0.0019, 0.5024, 0.5764], ["Ga", 0.1694, 0.8373, 0.5771], ["Ga", 0.0007, 0.0027, 0.577], ["Ga", 0.1706, 0.3344, 0.5773], ["Ga", 0.3378, 0.6713, 0.5774], ["Ga", 0.3357, 0.1667, 0.5736], ["Ga", 0.5028, 0.5009, 0.5771], ["Ga", 0.6666, 0.8383, 0.576], ["Ga", 0.503, 0.0026, 0.5744], ["Ga", 0.6694, 0.3332, 0.5749], ["Ga", 0.8285, 0.667, 0.5767], ["Ga", 0.8385, 0.169, 0.5754], ["N", 0.1691, 0.6699, 0.5643], ["N", 0.3346, 0.9998, 0.5618], ["N", 0.1673, 0.1672, 0.5628], ["N", 0.3356, 0.5018, 0.5642], ["N", 0.5006, 0.8357, 0.5621], ["N", 0.504, 0.3358, 0.5624], ["N", 0.6643, 0.6695, 0.5631], ["N", 0.8357, 0.0011, 0.5627], ["N", 0.6716, 0.1677, 0.5623], ["N", 0.8353, 0.5044, 0.5631], ["N", 0.9992, 0.834, 0.5648], ["N", 0.0065, 0.338, 0.563], ["Ga", 0.1674, 0.6673, 0.5236], ["Ga", 0.3333, 0.9995, 0.5223], ["Ga", 0.1661, 0.1669, 0.5229], ["Ga", 0.3336, 0.5002, 0.5236], ["Ga", 0.4999, 0.8332, 0.5226], ["Ga", 0.5009, 0.3343, 0.5226], ["Ga", 0.6659, 0.667, 0.5231], ["Ga", 0.8336, 0.9999, 0.5229], ["Ga", 0.6674, 0.1666, 0.5225], ["Ga", 0.8339, 0.501, 0.523], ["Ga", 0.9999, 0.8335, 0.5237], ["Ga", 0.0015, 0.3343, 0.523], ["N", 0.0, 0.5, 0.5096], ["N", 0.1667, 0.8333, 0.5096], ["N", 0.0, 0.0, 0.5096], ["N", 0.1667, 0.3333, 0.5096], ["N", 0.3333, 0.6667, 0.5096], ["N", 0.3333, 0.1667, 0.5096], ["N", 0.5, 0.5, 0.5096], ["N", 0.6667, 0.8333, 0.5096], ["N", 0.5, 0.0, 0.5096], ["N", 0.6667, 0.3333, 0.5096], ["N", 0.8333, 0.6667, 0.5096], ["N", 0.8333, 0.1667, 0.5096], ["Ga", 0.0, 0.5, 0.4694], ["Ga", 0.1667, 0.8333, 0.4694], ["Ga", 0.0, 0.0, 0.4694], ["Ga", 0.1667, 0.3333, 0.4694], ["Ga", 0.3333, 0.6667, 0.4694], ["Ga", 0.3333, 0.1667, 0.4694], ["Ga", 0.5, 0.5, 0.4694], ["Ga", 0.6667, 0.8333, 0.4694], ["Ga", 0.5, 0.0, 0.4694], ["Ga", 0.6667, 0.3333, 0.4694], ["Ga", 0.8333, 0.6667, 0.4694], ["Ga", 0.8333, 0.1667, 0.4694], ["N", 0.1667, 0.6667, 0.4563], ["N", 0.3333, 1.0, 0.4563], ["N", 0.1667, 0.1667, 0.4563], ["N", 0.3333, 0.5, 0.4563], ["N", 0.5, 0.8333, 0.4563], ["N", 0.5, 0.3333, 0.4563], ["N", 0.6667, 0.6667, 0.4563], ["N", 0.8333, 1.0, 0.4563], ["N", 0.6667, 0.1667, 0.4563], ["N", 0.8333, 0.5, 0.4563], ["N", 0.0, 0.8333, 0.4563], ["N", 1.0, 0.3333, 0.4563], ["Ga", 0.1667, 0.6667, 0.4161], ["Ga", 0.3333, 1.0, 0.4161], ["Ga", 0.1667, 0.1667, 0.4161], ["Ga", 0.3333, 0.5, 0.4161], ["Ga", 0.5, 0.8333, 0.4161], ["Ga", 0.5, 0.3333, 0.4161], ["Ga", 0.6667, 0.6667, 0.4161], ["Ga", 0.8333, 1.0, 0.4161], ["Ga", 0.6667, 0.1667, 0.4161], ["Ga", 0.8333, 0.5, 0.4161], ["Ga", 0.0, 0.8333, 0.4161], ["Ga", 1.0, 0.3333, 0.4161], ["N", 0.0, 0.5, 0.403], ["N", 0.1667, 0.8333, 0.403], ["N", 0.0, 0.0, 0.403], ["N", 0.1667, 0.3333, 0.403], ["N", 0.3333, 0.6667, 0.403], ["N", 0.3333, 0.1667, 0.403], ["N", 0.5, 0.5, 0.403], ["N", 0.6667, 0.8333, 0.403], ["N", 0.5, 0.0, 0.403], ["N", 0.6667, 0.3333, 0.403], ["N", 0.8333, 0.6667, 0.403], ["N", 0.8333, 0.1667, 0.403], ["Ga", 0.0, 0.5, 0.3628], ["Ga", 0.1667, 0.8333, 0.3628], ["Ga", 0.0, 0.0, 0.3628], ["Ga", 0.1667, 0.3333, 0.3628], ["Ga", 0.3333, 0.6667, 0.3628], ["Ga", 0.3333, 0.1667, 0.3628], ["Ga", 0.5, 0.5, 0.3628], ["Ga", 0.6667, 0.8333, 0.3628], ["Ga", 0.5, 0.0, 0.3628], ["Ga", 0.6667, 0.3333, 0.3628], ["Ga", 0.8333, 0.6667, 0.3628], ["Ga", 0.8333, 0.1667, 0.3628], ["N", 0.1667, 0.6667, 0.3496], ["N", 0.3333, 1.0, 0.3496], ["N", 0.1667, 0.1667, 0.3496], ["N", 0.3333, 0.5, 0.3496], ["N", 0.5, 0.8333, 0.3496], ["N", 0.5, 0.3333, 0.3496], ["N", 0.6667, 0.6667, 0.3496], ["N", 0.8333, 1.0, 0.3496], ["N", 0.6667, 0.1667, 0.3496], ["N", 0.8333, 0.5, 0.3496], ["N", 0.0, 0.8333, 0.3496], ["N", 1.0, 0.3333, 0.3496], ["H", 0.3333, 1.0, 0.3287], ["H", 0.1667, 0.1667, 0.3287], ["H", 0.3333, 0.5, 0.3287], ["H", 0.5, 0.8333, 0.3287], ["H", 0.6667, 0.6667, 0.3287], ["H", 0.6667, 0.1667, 0.3287], ["H", 0.8333, 0.5, 0.3287], ["H", 0.0, 0.8333, 0.3287], ["H", 1.0, 0.3333, 0.3287], ["Ga", 0.0011, 0.504, 0.0003], ["Ga", 0.1664, 0.8336, 0.9994], ["Ga", 0.0021, 0.0017, 0.9994], ["Ga", 0.1656, 0.335, 0.0003], ["Ga", 0.3361, 0.6679, 0.0001], ["Ga", 0.3315, 0.1655, 0.0009], ["Ga", 0.5011, 0.5013, 0.9989], ["Ga", 0.6672, 0.8348, 0.999], ["Ga", 0.4996, 0.9986, 0.0022], ["Ga", 0.662, 0.3324, 0.9998], ["Ga", 0.8323, 0.6668, 1.0], ["Ga", 0.8324, 0.1655, 0.9997], ["N", 0.1696, 0.6696, 0.0133], ["N", 0.3324, 0.9982, 0.0136], ["N", 0.1668, 0.169, 0.0132], ["N", 0.3334, 0.4995, 0.0131], ["N", 0.5017, 0.8335, 0.0135], ["N", 0.4974, 0.3338, 0.0132], ["N", 0.6683, 0.6695, 0.0127], ["N", 0.8345, 0.9995, 0.0127], ["N", 0.6673, 0.1678, 0.0131], ["N", 0.8306, 0.4983, 0.0125], ["N", 0.9999, 0.8343, 0.0128], ["N", 0.9973, 0.3346, 0.0128], ["Ga", 0.1676, 0.6676, 0.0532], ["Ga", 0.3327, 0.9993, 0.0535], ["Ga", 0.1666, 0.1671, 0.0532], ["Ga", 0.3336, 0.4997, 0.053], ["Ga", 0.5003, 0.8329, 0.0535], ["Ga", 0.4996, 0.3338, 0.0531], ["Ga", 0.6669, 0.6673, 0.0529], ["Ga", 0.8334, 0.9995, 0.0529], ["Ga", 0.6674, 0.1674, 0.0533], ["Ga", 0.8329, 0.4997, 0.053], ["Ga", 0.0, 0.8337, 0.053], ["Ga", 0.9995, 0.3335, 0.0531], ["N", 0.0, 0.5, 0.0665], ["N", 0.1667, 0.8333, 0.0665], ["N", 0.0, 0.0, 0.0665], ["N", 0.1667, 0.3333, 0.0665], ["N", 0.3333, 0.6667, 0.0665], ["N", 0.3333, 0.1667, 0.0665], ["N", 0.5, 0.5, 0.0665], ["N", 0.6667, 0.8333, 0.0665], ["N", 0.5, 0.0, 0.0665], ["N", 0.6667, 0.3333, 0.0665], ["N", 0.8333, 0.6667, 0.0665], ["N", 0.8333, 0.1667, 0.0665], ["Ga", 0.0, 0.5, 0.1066], ["Ga", 0.1667, 0.8333, 0.1066], ["Ga", 0.0, 0.0, 0.1066], ["Ga", 0.1667, 0.3333, 0.1066], ["Ga", 0.3333, 0.6667, 0.1066], ["Ga", 0.3333, 0.1667, 0.1066], ["Ga", 0.5, 0.5, 0.1066], ["Ga", 0.6667, 0.8333, 0.1066], ["Ga", 0.5, 0.0, 0.1066], ["Ga", 0.6667, 0.3333, 0.1066], ["Ga", 0.8333, 0.6667, 0.1066], ["Ga", 0.8333, 0.1667, 0.1066], ["N", 0.1667, 0.6667, 0.1198], ["N", 0.3333, 1.0, 0.1198], ["N", 0.1667, 0.1667, 0.1198], ["N", 0.3333, 0.5, 0.1198], ["N", 0.5, 0.8333, 0.1198], ["N", 0.5, 0.3333, 0.1198], ["N", 0.6667, 0.6667, 0.1198], ["N", 0.8333, 1.0, 0.1198], ["N", 0.6667, 0.1667, 0.1198], ["N", 0.8333, 0.5, 0.1198], ["N", 0.0, 0.8333, 0.1198], ["N", 1.0, 0.3333, 0.1198], ["Ga", 0.1667, 0.6667, 0.16], ["Ga", 0.3333, 1.0, 0.16], ["Ga", 0.1667, 0.1667, 0.16], ["Ga", 0.3333, 0.5, 0.16], ["Ga", 0.5, 0.8333, 0.16], ["Ga", 0.5, 0.3333, 0.16], ["Ga", 0.6667, 0.6667, 0.16], ["Ga", 0.8333, 1.0, 0.16], ["Ga", 0.6667, 0.1667, 0.16], ["Ga", 0.8333, 0.5, 0.16], ["Ga", 0.0, 0.8333, 0.16], ["Ga", 1.0, 0.3333, 0.16], ["N", 0.0, 0.5, 0.1731], ["N", 0.1667, 0.8333, 0.1731], ["N", 0.0, 0.0, 0.1731], ["N", 0.1667, 0.3333, 0.1731], ["N", 0.3333, 0.6667, 0.1731], ["N", 0.3333, 0.1667, 0.1731], ["N", 0.5, 0.5, 0.1731], ["N", 0.6667, 0.8333, 0.1731], ["N", 0.5, 0.0, 0.1731], ["N", 0.6667, 0.3333, 0.1731], ["N", 0.8333, 0.6667, 0.1731], ["N", 0.8333, 0.1667, 0.1731], ["Ga", 0.0, 0.5, 0.2133], ["Ga", 0.1667, 0.8333, 0.2133], ["Ga", 0.0, 0.0, 0.2133], ["Ga", 0.1667, 0.3333, 0.2133], ["Ga", 0.3333, 0.6667, 0.2133], ["Ga", 0.3333, 0.1667, 0.2133], ["Ga", 0.5, 0.5, 0.2133], ["Ga", 0.6667, 0.8333, 0.2133], ["Ga", 0.5, 0.0, 0.2133], ["Ga", 0.6667, 0.3333, 0.2133], ["Ga", 0.8333, 0.6667, 0.2133], ["Ga", 0.8333, 0.1667, 0.2133], ["N", 0.1667, 0.6667, 0.2264], ["N", 0.3333, 1.0, 0.2264], ["N", 0.1667, 0.1667, 0.2264], ["N", 0.3333, 0.5, 0.2264], ["N", 0.5, 0.8333, 0.2264], ["N", 0.5, 0.3333, 0.2264], ["N", 0.6667, 0.6667, 0.2264], ["N", 0.8333, 1.0, 0.2264], ["N", 0.6667, 0.1667, 0.2264], ["N", 0.8333, 0.5, 0.2264], ["N", 0.0, 0.8333, 0.2264], ["N", 1.0, 0.3333, 0.2264], ["H", 0.3333, 1.0, 0.2474], ["H", 0.1667, 0.1667, 0.2474], ["H", 0.3333, 0.5, 0.2474], ["H", 0.5, 0.8333, 0.2474], ["H", 0.6667, 0.6667, 0.2474], ["H", 0.6667, 0.1667, 0.2474], ["H", 0.8333, 0.5, 0.2474], ["H", 0.0, 0.8333, 0.2474], ["H", 1.0, 0.3333, 0.2474], ["O", 0.6297, 0.1332, 0.9192], ["O", 0.6691, 0.9692, 0.8645], ["O", 0.5321, 0.4062, 0.663], ["O", 0.1195, 0.6197, 0.9135], ["O", 0.9765, 0.6737, 0.745], ["O", 0.3895, 0.6837, 0.8616], ["O", 0.6173, 0.3022, 0.9626], ["Nb", 0.3511, 0.9863, 0.6349], ["O", 0.8484, 0.0362, 0.7708], ["O", 0.0192, 0.5794, 0.8599], ["O", 0.5213, 0.5258, 0.9623], ["O", 0.8646, 0.2449, 0.712], ["Nb", 0.7701, 0.1262, 0.6823], ["O", 0.1313, 0.1311, 0.9156], ["O", 0.1848, 0.3149, 0.6158], ["O", 0.6963, 0.4267, 0.7114], ["O", 0.9833, 0.4918, 0.6141], ["O", 0.1919, 0.8728, 0.6146], ["O", 0.5409, 0.6624, 0.6531], ["Nb", 0.9102, 0.1811, 0.746], ["O", 0.5353, 0.8424, 0.914], ["Nb", 0.7914, 0.136, 0.847], ["Nb", 0.411, 0.6257, 0.8224], ["O", 0.4977, 0.0102, 0.6125], ["O", 0.7932, 0.9975, 0.7157], ["Nb", 0.3833, 0.2918, 0.8066], ["Hf", 0.2625, 0.3925, 0.7488], ["O", 0.4601, 0.7812, 0.8004], ["O", 0.6779, 0.2242, 0.664], ["Hf", 0.7123, 0.3103, 0.7896], ["Nb", 0.006, 0.1726, 0.6362], ["O", 0.7087, 0.1686, 0.8184], ["O", 0.4509, 0.8719, 0.744], ["O", 0.6165, 0.6739, 0.8994], ["Nb", 0.4989, 0.1443, 0.9427], ["O", 0.8274, 0.1385, 0.962], ["Nb", 0.6764, 0.5935, 0.6451], ["O", 0.9037, 0.0526, 0.6681], ["Hf", 0.5117, 0.6523, 0.9362], ["O", 0.1846, 0.2276, 0.6634], ["O", 0.9291, 0.1087, 0.8316], ["O", 0.3362, 0.5274, 0.9171], ["Nb", 0.4526, 0.0447, 0.7376], ["O", 0.0205, 0.35, 0.9155], ["Nb", 0.9658, 0.4657, 0.8922], ["O", 0.0298, 0.0303, 0.9617], ["Nb", 0.6695, 0.9932, 0.9344], ["O", 0.3418, 0.0607, 0.9168], ["O", 0.8404, 0.2818, 0.7639], ["Nb", 0.348, 0.7061, 0.765], ["O", 0.5082, 0.0043, 0.9634], ["O", 0.0837, 0.269, 0.775], ["O", 0.3775, 0.1432, 0.7145], ["Hf", 0.0172, 0.0934, 0.7966], ["O", 0.6572, 0.8664, 0.613], ["O", 0.208, 0.5629, 0.8232], ["O", 0.5539, 0.1608, 0.7649], ["O", 0.8603, 0.2936, 0.8703], ["Nb", 0.5719, 0.768, 0.8733], ["Hf", 0.9995, 0.1739, 0.937], ["O", 0.1465, 0.8343, 0.9614], ["O", 0.8781, 0.1923, 0.6124], ["Nb", 0.8345, 0.3805, 0.6371], ["O", 0.3461, 0.6585, 0.9625], ["O", 0.3964, 0.4426, 0.8263], ["O", 0.6911, 0.3213, 0.612], ["O", 0.9222, 0.283, 0.6586], ["Nb", 0.0601, 0.6, 0.8216], ["O", 0.0915, 0.2172, 0.727], ["O", 0.3719, 0.5522, 0.7806], ["O", 0.0291, 0.5438, 0.9629], ["Nb", 0.8544, 0.8864, 0.6977], ["O", 0.37, 0.698, 0.6142], ["O", 0.9986, 0.0318, 0.6149], ["O", 0.3253, 0.1298, 0.9636], ["O", 0.6351, 0.9488, 0.6677], ["O", 0.0389, 0.8342, 0.9172], ["Hf", 0.5511, 0.2596, 0.6876], ["O", 0.3723, 0.3162, 0.77], ["O", 0.9033, 0.453, 0.8082], ["O", 0.5444, 0.2857, 0.8129], ["Hf", 0.2117, 0.1768, 0.7016], ["O", 0.8276, 0.035, 0.9149], ["Hf", 0.3582, 0.3041, 0.6369], ["O", 0.7131, 0.4827, 0.7693], ["O", 0.2062, 0.1387, 0.8133], ["O", 0.6499, 0.8409, 0.9609], ["O", 0.0152, 0.9303, 0.7767], ["O", 0.201, 0.7154, 0.7808], ["Nb", 0.9905, 0.6721, 0.9393], ["O", 0.3755, 0.1388, 0.6612], ["O", 0.0452, 0.7548, 0.8094], ["O", 0.0406, 0.9638, 0.7038], ["Nb", 0.0907, 0.8176, 0.7707], ["O", 0.3457, 0.1631, 0.6112], ["O", 0.254, 0.9462, 0.7536], ["Nb", 0.1686, 0.0086, 0.9344], ["O", 0.6026, 0.7119, 0.8389], ["O", 0.3458, 0.3657, 0.7151], ["Hf", 0.1864, 0.5154, 0.939], ["O", 0.8542, 0.6615, 0.9621], ["O", 0.2578, 0.5673, 0.7381], ["Nb", 0.5171, 0.8061, 0.6393], ["O", 0.5031, 0.4745, 0.6149], ["O", 0.3725, 0.8635, 0.6563], ["O", 0.8565, 0.5119, 0.9124], ["O", 0.7929, 0.7498, 0.6689], ["O", 0.7685, 0.7256, 0.7249], ["O", 0.8014, 0.5101, 0.6548], ["Nb", 0.7805, 0.5697, 0.7364], ["O", 0.7802, 0.6609, 0.6137], ["O", 0.5852, 0.1063, 0.7085], ["O", 0.1379, 0.3375, 0.9625]]}, "definitions": "The barrier for holes is the channel's valence edge less the insulator's, and that for electrons is the insulator's conduction edge less the channel's. By our own rule, the glass's valence edge passes over one filled level for every 20 anions, which in oxides usually puts it 0.2 to 0.7 eV under the highest, and with nitrogen can put it further. Its conduction edge passes over up to as many empty levels that are spread over fewer than ten atoms.", "run_times": ["r²SCAN and HSE06 on the channel's crystal (4 atoms): 11 s on 16 vCPUs (Intel Xeon).", "melt, quench and vibrations of the glass with PET-MAD, 6 runs (97 atoms): 1,146 to 1,656 s each on 4 vCPUs (Intel Xeon).", "r²SCAN relaxation of the glass in the DFT code, 6 runs (97 atoms): 334 to 784 s each on 16 vCPUs (AMD EPYC).", "levels of the glass in the DFT code, once with HSE06 and twice with dielectric-dependent PBE0, 6 runs (97 atoms): 303 to 665 s each on 16 vCPUs (AMD EPYC, Intel Xeon).", "melt and quench of the insulator on the channel with PET-MAD, 10 runs (281 atoms): 1,244 to 2,333 s each on 16 vCPUs (AMD EPYC).", "r²SCAN relaxation of the stack in the DFT code, 10 runs (371 atoms): 464 to 2,233 s each on 16 vCPUs (AMD EPYC, Intel Xeon)."]}